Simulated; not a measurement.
{"formula": "ScSe", "space_group": "Fm-3m", "property": "dilute substitutional solute", "of": {"solute": "Ba"}, "method": {"name": "r²SCAN supercell, relaxed in a fixed cell and corrected for its strain", "program": "dft", "known_error": "In pure non-magnetic metals, plain r²SCAN missed 22 measured heats of solution by 0.13 eV on average and up to 0.5, 32 changes of volume by 0.6 Å³ and up to 3.8, with transition metals' the worst, and 18 bindings with a vacancy by 0.07 eV and up to 0.2, and all three heats at saturation were 0.3 to 0.7 eV too high; no compound was checked."}, "notes": ["One atom of Ba took the place of one of Sc or Se in a supercell of 54 atoms that repeats every 11.6 Å, and the atoms were relaxed in the fixed cell. Each of two unlike sites was calculated.", "The remaining notes are on the crystal's structure and ground state.", "A real form can lie above another if it is made at high pressure or temperature. DFT can also misrank two forms, as r²SCAN puts rutile above anatase, and hcp Co above bcc."], "caution": "The crystal's structure or ground state is in some doubt; see the notes after the results.", "structure": {"cell": {"a": 5.46}, "sites": [["Sc", "4a", 0, 0, 0], ["Se", "4b", 0.5, 0.5, 0.5]], "relaxed_in": "r²SCAN", "starting_structure": "a measured one from the Crystallography Open Database"}, "values": {"replaces": "Sc", "heat_of_solution_from_its_element_eV": 0.17, "chemical_potential_of_the_replaced_atom_for_that_heat_from_its_element_eV": -0.27, "heat_of_solution_at_saturation_eV": 1.62, "change_of_volume_Å3_per_solute_atom": 27.5, "strongest_binding_with_a_neighbouring_vacancy_that_is_not_rare_at_that_chemical_potential_eV": -0.02, "that_vacancy_is_of": "Sc"}, "ground_state": {"method": "r²SCAN", "program": "dft", "energy_above_hull_meV_per_atom": 33, "magnetic_order": "none"}, "notes_on_the_results": {"notes": ["Its heat of solution on Sc is 0.17 eV, counted from bcc Ba (space group Im-3m). That is for the growth of the host that favours the solute most, with a chemical potential, counted from the element at 0 K, of −0.27 eV for Sc, in equilibrium with solid Sc₅Se₆ from Alexandria. The heat would be 4.04 eV on Se, in the growth that favours each. So those differences needn't be site preferences. The Ba prefers the site of Sc to that of Se by 4.11 eV where the host is grown poorest in Sc, and the site of Sc to that of Se by 3.63 eV where it is poorest in Se. At saturation the heat on Sc is 1.62 eV, with chemical potentials, counted from the elements at 0 K, of −1.21 eV for Ba and −0.03 eV for Sc, in equilibrium with solid BaSe from the Materials Project. The higher the heat at saturation, the less dissolves.", "With the Ba on Sc, relaxing moves the nearest atoms: 6 Se by 0.24 Å outwards. The Ba stays on the site, and as nearest neighbours has 6 Se at 2.98 Å. By the cell's stress and the host's bulk modulus, each atom of Ba would swell the crystal by 27.5 Å³, or 135% of a mean atom's volume. For the fixed cell's strain, 0.12 eV has been taken off its energy there. For a large misfit, larger cells changed the heats by up to 0.2 eV in our three tests, and may change them by more. One Se lies 8.2 Å away, about as far as the supercell reaches, yet its bond to one Sc, which is 5.5 Å from the defect, goes from 2.73 to 2.57 Å. So the distortion may be that of the defect and its copies together, and a lone one's may differ. This state has no moments, and no run started with one on the solute.", "On Se the Ba would change the volume by +22.5 Å³, has a moment of 0.41 μB, and has 6 Sc at 3.15 Å and 12 Se at 3.77 Å.", "Its binding energy with a vacancy of Sc at 3.86 Å is −0.02 eV, which is too little to tell from none. There the Ba, which is on Sc, moves 0.07 Å towards the empty site. With other neighbours it is 0.26 eV for Se at 2.73 Å. Each is counted from the solute and the vacancy in cells of their own, with every cell corrected for its strain. A lone vacancy takes −0.07 eV on Sc and 0.75 eV on Se, in the growth for which the heat of solution is given. A kind that takes over 0.3 eV more than the cheapest is rare, and its binding doesn't count.", "No site between the atoms was calculated. Each cell was relaxed again after the Ba, or a lone vacancy's neighbour, had been pushed 0.3 Å off its place, so that no symmetry could hold it. That gained no more than 0.02 eV. A lower form may still have been missed. Zero-point motion and the entropy of vibrations are left out.", "The remaining notes are on the crystal's structure and ground state.", "The crystal lies 33 meV per atom above another structure of this formula, one built by analogy with a form of ScTe, in space group P6_3/mmc."]}, "run_times": {"this_property": ["Choice of a supercell: 4 s on 16 vCPUs (AMD EPYC).", "r²SCAN single point (2 atoms, 15×15×15 k-mesh): 7 s on 4 vCPUs (AMD EPYC).", "r²SCAN single point, 2 runs (2 atoms, 15×15×15 k-mesh): 6 to 7 s each on 4 vCPUs (AMD EPYC).", "r²SCAN single point, 13 runs: from 14 s (53 atoms, 16 k-points, spin-polarised) to 95 s (54 atoms, 5×5×5 k-mesh) on 16 vCPUs (AMD EPYC), summing to 9.2 min.", "r²SCAN relaxation in a fixed cell, 19 runs (16 k-points): from 14 s (54 atoms, 5 steps) to 2.6 min (54 atoms, spin-polarised, 5 steps) on 16 vCPUs (AMD EPYC), summing to 14 min.", "Together these used 6.1 vCPU-hours.", "Its runs, timed or not, include those on the perfect crystal, but not any shared ones behind its elements' energies and its competing phases."]}}